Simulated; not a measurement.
{"formula": "Li2YbTaF8", "space_group": "I-4", "property": "relaxed structure and formation energy", "method": {"name": "r²SCAN", "program": "dft", "known_error": "On oxides and halides in our tests, it missed measured formation enthalpies by 0.07 eV per atom and volumes by 1% on average. Its competing phases and elements may have used any of our builds. Put on one zero, their energies agreed within 0.13 meV per atom in nine of ten, but about one magnetic run in fifty ended in another state."}, "notes": ["A learned potential took the relaxation's first steps, and DFT finished it. No distortion of lower symmetry was looked for, except any that an order of spins or orbitals brings, so the crystal may be unstable against one.", "The values with spin–orbit coupling rest on a further run, with no atom moved and the spins started along c. All the others leave it out.", "The hull is built from a list of measured and predicted phases of these elements, in the same method. Most of those were relaxed by a learned potential and then loosely by DFT, which in a few left the potential's cell as it was.", "In our tests the cohesive energies of 22 transition metals missed by 0.4 eV per atom on average, and a compound carries its elements' errors in proportion.", "The states at the Fermi level are averaged over about 0.1 eV.", "A label such as Li1 counts that element's sites, in the structure's order.", "The formation energy is relative to bcc Li, fcc Yb, bcc Ta and F₂ molecules.", "Our list of phases has no other structure of this formula, so none was compared.", "r²SCAN binds trivalent Yb too weakly, by about 0.6 eV for each Yb atom beyond its usual error, and divalent YbCl₂ by 0.4, in our tests against measurement.", "The magnetic orders were compared without spin–orbit coupling, which is strong on Ta, and can change which is lowest.", "r²SCAN can give a metal moments that are too large, or that the real one lacks, and can choose the wrong order."], "caution": "Some of these results are doubtful; see the notes after them.", "structure": {"cell": {"a": 5.106, "c": 10.474}, "sites": [["Li", "2a", 0, 0, 0], ["Li", "2c", 0, 0.5, 0.25], ["Yb", "2b", 0, 0, 0.5], ["Ta", "2d", 0, 0.5, 0.75], ["F", "8g", 0.1449, 0.2879, 0.9074], ["F", "8g", 0.1859, 0.7793, 0.3263]], "relaxed_in": "r²SCAN", "before_relaxation": {"source": "a calculated one from the Alexandria database", "space_group": "I-4", "cell": {"a": 5.145, "c": 10.333}, "sites": [["Li", "2a", 0, 0, 0], ["Li", "2c", 0, 0.5, 0.25], ["Yb", "2b", 0, 0, 0.5], ["Ta", "2d", 0, 0.5, 0.75], ["F", "8g", 0.1467, 0.2952, 0.91], ["F", "8g", 0.1856, 0.7834, 0.3266]]}}, "values": {"formation_energy_eV_per_atom": -3.468, "energy_above_hull_meV_per_atom": 58, "cohesive_energy_eV_per_atom": 5.15, "band_gap_eV": 0.0, "states_at_fermi_level_per_eV_per_atom": 0.55, "unenhanced_sommerfeld_coefficient_mJ_per_K2_per_mol_of_atoms": 1.29, "density_g_per_cm3": 6.32, "volume_Å3_per_atom": 11.38, "magnetic_order": "ferromagnetic", "kind_of_order_is_decided_in_this_method": true, "net_moment_μB_per_formula_unit": 1.0, "formation_energy_with_spin_orbit_eV_per_atom": -3.464, "band_gap_with_spin_orbit_eV": 0.0, "states_at_fermi_level_with_spin_orbit_per_eV_per_atom": 0.71, "dimensions_of_bonding": 3, "is_polar": false, "nearest_neighbours_Å": {"Li–F": 1.89, "Ta–F": 2.11, "Yb–F": 2.32}, "neighbours": {"Li1": "4 F at 1.91 Å [LiF₄ tetrahedron, angles 105 to 119°]", "Li2": "4 F at 1.89 Å [LiF₄, with angles of 100 and 130°]", "Yb": "8 F (4 at 2.32 and 4 at 2.34 Å) [YbF₈ triangular dodecahedron]", "Ta": "8 F (4 at 2.11 and 4 at 2.12 Å) [TaF₈ triangular dodecahedron]", "F1": "1 Li at 1.91 Å, 1 Ta at 2.11 Å and 1 Yb at 2.32 Å", "F2": "1 Li at 1.89 Å, 1 Ta at 2.12 Å and 1 Yb at 2.34 Å"}, "shortest_distances_of_other_pairs_Å": {"Li–Yb": 3.61, "Li–Ta": 3.61, "Li–Li": 3.66, "Yb–Ta": 3.66}, "lowest_mixture_of_other_formulas": [{"formula": "LiYbF4", "space_group": "I4_1/a", "share_of_atoms": 0.5, "formation_energy_eV_per_atom": -3.836, "structure_is_from": "the Materials Project"}, {"formula": "LiTaF6", "space_group": "R-3", "share_of_atoms": 0.4, "formation_energy_eV_per_atom": -3.492, "structure_is_from": "the Materials Project"}, {"formula": "LiF", "space_group": "Fm-3m", "share_of_atoms": 0.067, "formation_energy_eV_per_atom": -3.171, "structure_is_from": "the Materials Project"}, {"formula": "Ta", "space_group": "P-42_1m", "share_of_atoms": 0.033, "formation_energy_eV_per_atom": -0.01, "lies_below_the_elements_reference": true, "structure_is_from": "the Materials Project"}], "energy_above_that_mixture_meV_per_atom": 58}, "notes_on_the_results": {"notes": ["Through its 4 F, each Li shares corners with 4 Yb and 4 Ta. Through its 8 F, Yb shares edges with 4 Ta, and corners with 8 Li. Through its 8 F, Ta shares edges with 4 Yb, and corners with 8 Li.", "The Ta ions lie on a symmetry axis and, by a rough count from the net moment, may have their d level partly filled. Uniform strains that split it led to no clearly lower state, but no run started from a Jahn–Teller distortion that alternates from ion to ion. So r²SCAN could have missed a gap that needs such a distortion, or an order of the orbitals or charges.", "Any gap is under 0.05 eV. Its Fermi level lies about 0.2 eV below a gap of about 0.7 eV, with 1 hole between them for every 12 atoms. r²SCAN puts ytterbium's filled 4f states too high, which often closes a gap, and then makes its magnetic order unreliable. In that functional the crystal's electrons nearly fill whole bands, so the real one may well be a semiconductor.", "Spin–orbit coupling's change in the states at the Fermi level is so large that it may come from a sharp peak in the density of states, and is then unreliable."]}, "run_times": {"relaxation_and_ground_state": ["The learned potential PET-MAD, first guess at the structure, which DFT may not use (12 atoms): 14 s on 4 vCPUs (AMD EPYC).", "r²SCAN single point, 7 runs (12 atoms): from 10 s (200 k-points, light settings) to 30 s (128 k-points, spin-polarised, light settings) on 4 vCPUs (Intel Xeon), summing to 2.5 min.", "r²SCAN single point, 8 runs (spin-polarised): from 13 s (12 atoms, 8×8×8 k-mesh, light settings) to 2.4 min (24 atoms, 500 k-points) on 16 vCPUs (Intel Xeon), summing to 6.8 min.", "r²SCAN relaxation (12 atoms, 300 k-points, spin-polarised, 5 steps): 19 s on 16 vCPUs (Intel Xeon).", "r²SCAN single point with band energies, 2 runs (12 atoms, 10×10×10 k-mesh, spin-polarised): 24 s (bands at 16 k-points) and 44 s (bands at 231 k-points) on 16 vCPUs (Intel Xeon).", "r²SCAN single point with density of states (12 atoms, 128 k-points, 1,024-point k-mesh for the density of states, spin-polarised): 29 s on 16 vCPUs (Intel Xeon).", "r²SCAN+SOC single point with density of states (12 atoms, 128 k-points, 1,024-point k-mesh for the density of states): 43 s on 16 vCPUs (Intel Xeon).", "Together these used 2.7 vCPU-hours."]}}